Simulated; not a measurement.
{"formula": "C10H18Cl2O2", "space_group": "P2_1", "property": "orbital make-up of the electronic states", "method": {"name": "r²SCAN+rVV10, with Löwdin's projections of the states", "program": "our DFT code", "known_error": "In our tests on 61 crystals, our DFT code and VASP agreed within 0.05 eV on a centre and 1 point on a share nine times in ten, but another choice of orbitals often changes a share by 10 to 60% of itself, and typically moves a centre by 0.1 eV, or by 0.3 for an early metal's d and 0.7 for a metal's p."}, "notes": ["Our DFT code projects the states on free atoms' orbitals, made orthogonal by Löwdin's method, and our own script averages over energy, so counts and shares are approximate.", "A shell's centre is the mean energy of the middle 80% of its filled states, over all its element's atoms, and its marks are the means around their 10% and 90% points. Its count includes its share of the bonds, so a formally empty shell has one too.", "What a shell has below the lowest energy that is counted, as in the 2s bands of N, O and F, is left out, so its count can be short.", "Energies are from the valence-band top, and states are counted down to −12 eV. A shell may have gaps between its marks, so its centre is a mean and needn't be a level. Weight in a distant band can pull a mark far out, and the centre too.", "The shares of the highest filled and the lowest empty state are means over any states that are degenerate with them. Those within 0.3 eV can differ, since a flatter band nearby can outweigh that state.", "The rest of the states lies in shells that aren't named, such as most elements' outer s, or in no orbital, as between the atoms.", "The remaining notes are on the crystal's structure and ground state.", "In a crystal of molecules, the gap in r²SCAN+rVV10 was typically 35 to 45% narrower than by G₀W₀ in our tests."], "structure": {"cell": {"a": 7.584, "b": 7.839, "c": 9.222, "beta": 93.8}, "sites": [["C", "2a", 0.0249, 0, 0.2263], ["C", "2a", 0.0819, 0.9115, 0.3678], ["C", "2a", 0.0983, 0.306, 0.3044], ["C", "2a", 0.1324, 0.1622, 0.1979], ["C", "2a", 0.1725, 0.5398, 0.7793], ["C", "2a", 0.1907, 0.4714, 0.2679], ["C", "2a", 0.3311, 0.1312, 0.1957], ["C", "2a", 0.3912, 0.4429, 0.2553], ["C", "2a", 0.424, 0.2947, 0.1543], ["C", "2a", 0.4782, 0.6073, 0.2109], ["H", "2a", 0.0036, 0.3015, 0.6178], ["H", "2a", -0.0077, 0.4241, 0.9787], ["H", "2a", 0.0968, 0.659, 0.1366], ["H", "2a", 0.0423, 0.8348, 0.6942], ["H", "2a", 0.0859, 0.2036, 0.0882], ["H", "2a", 0.072, 0.9961, 0.4609], ["H", "2a", 0.1451, 0.2674, 0.4141], ["H", "2a", 0.1739, 0.5654, 0.3538], ["H", "2a", 0.2183, 0.8677, 0.368], ["H", "2a", 0.2075, 0.6139, 0.6851], ["H", "2a", 0.2115, 0.6119, 0.8776], ["H", "2a", 0.2471, 0.4208, 0.7804], ["H", "2a", 0.3567, 0.031, 0.1175], ["H", "2a", 0.3732, 0.3354, 0.0454], ["H", "2a", 0.3857, 0.0891, 0.3026], ["H", "2a", 0.4216, 0.6469, 0.1044], ["H", "2a", 0.4615, 0.7081, 0.2902], ["H", "2a", 0.434, 0.7757, 0.8491], ["O", "2a", 0.0581, 0.878, 0.1134], ["O", "2a", 0.1143, 0.5346, 0.133], ["Cl", "2a", 0.2884, 0.0839, 0.805], ["Cl", "2a", 0.4829, 0.3922, 0.4392]], "relaxed_in": "r²SCAN+rVV10", "starting_structure": "a measured one from the Crystallography Open Database"}, "values": {"filled_shells": {"C 2p": {"electrons_per_atom": 2.9, "centre_eV": -4.09, "lower_mark_eV": -8.1, "upper_mark_eV": -1.2}, "H 1s": {"electrons_per_atom": 0.7, "centre_eV": -4.61, "lower_mark_eV": -10.0, "upper_mark_eV": -1.5}, "O 2p": {"electrons_per_atom": 4.8, "centre_eV": -3.24, "lower_mark_eV": -7.9, "upper_mark_eV": -0.2}, "Cl 3p": {"electrons_per_atom": 5.2, "centre_eV": -1.9, "lower_mark_eV": -5.2, "upper_mark_eV": -0.7}}, "shares_within_0.3_eV_of_the_valence_band_top_percent": {"O 2p": 52, "C 2p": 35, "Cl 3p": 6, "H 1s": 5, "the rest": 2}, "shares_within_0.3_eV_of_the_conduction_band_bottom_percent": {"C 2p": 35, "Cl 3p": 27, "H 1s": 12, "O 2p": 1, "the rest": 26}, "shares_of_the_highest_filled_state_percent": {"O 2p": 52, "C 2p": 34, "Cl 3p": 8, "H 1s": 5, "the rest": 2}, "shares_of_the_lowest_empty_state_percent": {"C 2p": 35, "Cl 3p": 27, "H 1s": 13, "O 2p": 1, "the rest": 25}}, "ground_state": {"method": "r²SCAN+rVV10", "program": "our DFT code", "energy_above_hull_meV_per_atom": 111, "magnetic_order": "none"}, "notes_on_the_results": {"notes": ["The remaining notes are on the crystal's structure and ground state.", "Its volume ends 8% smaller than in the measured structure from which it began. The calculation leaves out thermal and zero-point expansion."]}, "run_times": {"this_property": ["Our DFT code, r²SCAN+rVV10 single point with density of states (64 atoms, 48 k-points, 336-point k-mesh for the density of states): 3.5 min on 16 vCPUs (Intel Xeon)."]}}